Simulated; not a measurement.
{"formula": "La4Pt2Bi", "space_group": "Cmcm", "property": "surface energy and work function", "of": {"face": "(0 0 1)", "termination": "half a plane of LaBi, with La at 2.00 Å beneath it as cut"}, "method": {"name": "r²SCAN on a slab", "program": "dft", "known_error": "In our r²SCAN tests, work functions were 0.2 eV too low on average and up to 0.7 (37 faces of 16 crystals), and five elements' mean surface energies within 21% of measurement; compounds' are untested."}, "notes": ["The slab was started in the crystal's magnetic order, and no other was tried at the face.", "The surface stress is rough: in our test on one face of a metal, it went from 0.8 to 1.9 N/m with the mesh and the thickness.", "The cut leaves half of one plane on each side, and a face that ends in a whole plane can have very different values.", "The cut breaks 9.7 La–Bi (3.43 to 3.98 Å), 3.2 La–La (4.01 Å) and 3.2 La–Pt (2.95 Å) bonds per nm², for the two new faces together.", "The slab is bare and stoichiometric. A learned potential (PET-OMat) chose its cut and starting positions, from which r²SCAN relaxed it. A reconstruction may have been missed, and no other thickness was tried.", "The values leave out spin–orbit coupling."], "caution": "The crystal's structure or ground state is in some doubt; see the notes after the results.", "structure": {"cell": {"a": 4.385, "b": 14.11, "c": 14.582}, "sites": [["La", "4a", 0, 0, 0], ["La", "4c", 0, 0.4381, 0.25], ["La", "8f", 0, 0.2651, 0.6127], ["Pt", "8f", 0, 0.3693, 0.0592], ["Bi", "4c", 0, 0.1127, 0.25]], "relaxed_in": "r²SCAN", "starting_structure": "a calculated one from the Alexandria database", "slab": {"atoms": 28, "thickness_A": 14.6, "surface_cell": {"a": 4.39, "b": 14.11, "gamma": 90.0}}}, "values": {"surface_energy_J_per_m2": 0.76, "work_function_eV": 3.06, "tensile_surface_stress_averaged_over_directions_N_per_m": 0.3, "outer_atoms_move_out_from_slab_middle_A": {"La": -0.06, "Bi": -0.32}}, "ground_state": {"method": "r²SCAN", "program": "dft", "energy_above_hull_meV_per_atom": 33, "magnetic_order": "none"}, "notes_on_the_results": {"notes": ["Another cut of this face gives 0.74 J/m², as the mean of its two sides.", "The remaining notes are on the crystal's structure and ground state.", "No moments are counted, by the atomic spheres and the net moment, but the run that gives the ground state's energy is spin-polarised, which the real crystal may not be. Its spin density's absolute value adds up to 0.08 μB per atom. Other results here may be for a state without spin."]}, "run_times": {"this_property": ["The learned potential PET-OMat, first guess at the structure, which DFT may not use (14 atoms): 12 s on 4 vCPUs (AMD EPYC).", "The learned potential PET-OMat, screening and relaxations of candidate slabs, 3 runs (at most 96 atoms): from 45 s (1 face) to 3.0 min (13 faces) on 16 vCPUs (Intel Xeon), summing to 4.6 min.", "r²SCAN relaxation in a fixed cell, 5 runs (spin-polarised, cell with vacuum): from 3.2 min (14 atoms, 45 k-points, 5 steps) to 12 min (28 atoms, 27 k-points, 7 steps) on 16 vCPUs (Intel Xeon), summing to 32 min.", "r²SCAN single point, 7 runs (spin-polarised): from 2.6 min (14 atoms, 104 k-points, cell with vacuum) to 7.2 min (28 atoms, 52 k-points, cell with vacuum) on 16 vCPUs, summing to 38 min.", "r²SCAN single point, 2 runs (spin-polarised): 3.5 min (14 atoms, 520 k-points) and 7.6 min (28 atoms, 260 k-points) on 16 vCPUs (AMD EPYC).", "Together these used 23 vCPU-hours.", "These runs were for 5 cuts of its faces together."]}}